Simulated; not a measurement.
{"film": "amorphous In–Ga–Zn oxide (In:Ga:Zn = 2:3:1)", "defect": "an oxygen vacancy", "method": "Plane-wave PAW DFT in VASP 6.6.1, with the potentials In_d, Ga_d_GW, Zn, O and H, at 450 eV, in a periodic amorphous cell of about 72 metal atoms, made self-consistent at the one k-point (¼, ¼, ¼). Each run begins with a rough one in PBEsol, which in a charged cell gives a BRMIX warning, as it starts from neutral atoms. Every run is a single point at a structure that r²SCAN relaxed in our DFT code, in a cell that a learned potential had quenched. A defect's structure is a minimum from a search about one site. It needn't be the lowest there, nor its charge the stable one. The cell has one defect for about 100 O, and a uniform background cancels any charge. Its O are matched to the perfect film's by the least movement, which also names any vacant site, and a distance from the defect is from the nearest of that site and its H. The O K edge is the absorption of X-rays by one O's 1s electron, in the dipole approximation, as the mean of three polarisations. The cell is made self-consistent, without spin, with a whole 1s electron or half of one taken from that O and from the cell, in the meta-GGA r²SCAN or LAK. With that density held, the empty levels are found at four special k-points. A line's energy is its level, plus the cost in total energy of the whole hole in the same functional, plus one constant for each method, which puts crystalline ZnO's highest peak at 537.6 eV, the median of seven published spectra, which span 1.1 eV. Lines are Gaussians, 1 eV wide at half height, and there are no vibrations or excitations of a second electron. Everything is for 528 to 548 eV. The edge is where the cross-section first reaches 0.25 Mb, the mean energy is weighted by it, and a peak is a maximum that stands out by 3% of the highest. An initial-state shift is the depth of r²SCAN's 1s level with no hole, less the mean in the perfect cell. For that, the levels of the half of the atoms that lie furthest from the defect are aligned with the perfect cell's. The O is the hydroxyl's, or at a vacancy the one within 4 Å whose level the vacancy changes most, up or down. It's compared with the O at the same site of the perfect film. A film's spectrum would be the mean over all its O. The initial-state shifts aren't corrected for the charged defect's periodic images or background. In, Ga and Zn count as bonded to O within 2.65, 2.35 and 2.5 Å, and to H within 2.45, 2.2 and 2.25, and H to O within 1.3.", "film's_making": "The film is modelled by 8 cubic, periodic and stoichiometric cells of 174 atoms, with no surface and no hydrogen of their own. A learned potential cooled each from a melt, at 10 K/ps from 1,900 to 700 K, at no pressure. r²SCAN relaxed the cells to zero pressure, though a cube keeps a shear stress of about 1 GPa, and aged them: it put a vacancy (neutral, and +2) or a proton at each O, or a hydride beside each metal atom, relaxed, undid that and relaxed again, and kept any form that was over 0.04 eV lower with no O–O or metal–metal bond. A wider search can still find lower ones. A sputtered or ALD film isn't made so, and its structure may differ.", "known_errors": "At three sites in r²SCAN with a whole hole, a 3×3×3 mesh in place of the four k-points changed the cross-section by 1% on average, and moved the edge and peaks by at most 0.1 eV, though a faint peak can come or go. No larger cell was tried, and no second code has repeated a spectrum.", "lab_check": "Six measured peaks of crystalline β-Ga₂O₃, In₂O₃ and Mg(OH)₂ were compared with our nearest ones. On the scale that we had fixed beforehand, from the highest peaks of ZnO and MgO, r²SCAN's with a whole hole were 1.0 eV off on average, or 30% of the peaks' spacing, which misses our bar of 15%. That matched different peaks of MgO, so after seeing the spectra we set the scale here on ZnO alone. On it the miss is 0.5 eV (15%) with a whole hole in either functional, which is no fresh test. Half a hole does as well on the oxides, but gives no separate first peak in the hydroxide. The heights weren't checked, and we found no measured spectrum of a film like these or of a defect.", "series": "O K edges: oxygen vacancies in amorphous In–Ga–Zn oxide (In:Ga:Zn = 2:3:1)", "cell": {"name": "cell 7, site 93, from a later search", "atoms_with_no_defect": "In24 Ga36 Zn12 O102", "side_Å": 12.98, "film's_density_g/cm³": 5.81}, "charge": "+2", "metals_about_the_vacant_site_in_the_perfect_film": "InGaZn", "atoms_within_4_Å_of_the_defect_or_described_below,_by_their_numbers_in_this_cell,_xyz_in_Å": "the vacant site: 0.00 0.00 0.00; Zn 71: -1.29 0.06 1.13; O 153: 0.25 -1.04 1.43; Ga 58: 1.72 -0.68 0.40; O 146: 1.91 0.89 -0.56; In 3: 0.31 1.53 -1.69; O 164: -1.53 1.85 0.36; O 150: 2.03 -1.75 -1.05; O 138: -1.60 -1.81 -1.75; O 156: -1.45 0.93 -2.57; O 73: -1.00 0.63 3.03; O 112: -3.25 -0.17 0.60; O 128: 1.34 0.41 -3.22; O 166: 3.09 -0.45 1.62; Ga 36: 0.53 -1.02 3.32; O 118: 0.22 3.44 -0.96; Ga 39: -1.69 -0.77 -3.28; In 0: 3.10 -0.12 -2.19; O 169: 0.74 3.10 2.06; Ga 40: -3.37 1.80 0.26; Ga 29: 0.38 1.87 3.39; O 76: -2.32 -2.50 2.00", "O": "atom 153", "is": "the most changed O within 4 Å", "neighbours_(and_how_many_O_each_metal_has)": "Ga at 1.83 Å (4 O), Ga at 1.91 Å (5 O), Zn at 1.91 Å (4 O)", "from_the_defect_Å": 1.79, "in_the_perfect_film": "Ga at 1.84 Å (5 O), Ga at 1.84 Å (4 O)", "moved_from_there_Å": 1.3, "initial-state_shift_in_r²SCAN_eV": 0.34, "of_which_the_change_from_the_perfect_film_eV": 1.15, "absorption_in_the_perfect_film": {"cross-section_in_Mb_at_every_0.5_eV_from_528_eV": {"r²SCAN, whole hole": "0.00 0.00 0.00 0.00 0.01 0.04 0.10 0.20 0.40 0.67 0.91 1.15 1.12 0.82 0.62 0.58 0.55 0.55 0.66 0.80 0.84 0.74 0.56 0.48 0.52 0.53 0.46 0.39 0.33 0.32 0.36 0.40 0.38 0.37 0.41 0.45 0.46 0.42 0.41 0.43 0.45", "r²SCAN, half a hole": "0.00 0.00 0.00 0.01 0.03 0.07 0.13 0.21 0.32 0.46 0.71 0.99 1.15 1.09 0.92 0.75 0.64 0.69 0.83 0.93 0.95 0.84 0.71 0.69 0.73 0.69 0.58 0.47 0.40 0.41 0.45 0.45 0.45 0.46 0.50 0.53 0.51 0.46 0.46 0.49 0.50", "LAK, whole hole": "0.00 0.00 0.00 0.00 0.01 0.04 0.10 0.21 0.41 0.67 0.90 1.15 1.08 0.77 0.61 0.57 0.54 0.54 0.64 0.76 0.81 0.74 0.57 0.48 0.51 0.51 0.44 0.35 0.30 0.31 0.35 0.39 0.38 0.38 0.42 0.45 0.44 0.40 0.39 0.43 0.44"}, "peaks_in_eV_(and_Mb)": {"r²SCAN, whole hole": "533.7 (1.19), 537.9 (0.85), 540.3 (0.54), 545.8 (0.46)", "r²SCAN, half a hole": "534.1 (1.15), 537.8 (0.96), 540.0 (0.73), 545.6 (0.53)", "LAK, whole hole": "533.7 (1.18), 538.0 (0.81), 540.2 (0.52), 545.7 (0.45)"}, "edge_eV": {"r²SCAN, whole hole": 531.65, "r²SCAN, half a hole": 531.69, "LAK, whole hole": 531.62}, "mean_energy_eV": {"r²SCAN, whole hole": 538.54, "r²SCAN, half a hole": 538.81, "LAK, whole hole": 538.52}}, "absorption_with_the_defect": {"cross-section_in_Mb_at_every_0.5_eV_from_528_eV": {"r²SCAN, whole hole": "0.00 0.00 0.00 0.00 0.00 0.00 0.01 0.06 0.16 0.30 0.44 0.60 0.83 1.17 1.29 1.22 1.20 0.93 0.66 0.63 0.69 0.63 0.54 0.47 0.46 0.48 0.49 0.47 0.43 0.38 0.36 0.39 0.39 0.37 0.36 0.37 0.39 0.42 0.40 0.39 0.42", "r²SCAN, half a hole": "0.00 0.00 0.00 0.00 0.00 0.01 0.03 0.08 0.17 0.27 0.35 0.45 0.63 0.84 1.04 1.36 1.54 1.22 0.89 0.88 0.93 0.88 0.74 0.62 0.61 0.66 0.64 0.57 0.50 0.46 0.47 0.47 0.46 0.46 0.45 0.45 0.46 0.44 0.43 0.45 0.49", "LAK, whole hole": "0.00 0.00 0.00 0.00 0.00 0.00 0.02 0.08 0.19 0.33 0.46 0.61 0.85 1.17 1.28 1.22 1.17 0.87 0.61 0.59 0.64 0.58 0.50 0.46 0.45 0.46 0.47 0.45 0.41 0.36 0.34 0.37 0.39 0.36 0.36 0.37 0.41 0.42 0.38 0.38 0.42"}, "peaks_in_eV_(and_Mb)": {"r²SCAN, whole hole": "534.9 (1.30), 538.0 (0.69)", "r²SCAN, half a hole": "535.9 (1.54), 538.0 (0.93), 540.6 (0.66)", "LAK, whole hole": "534.9 (1.29), 538.0 (0.64), 546.4 (0.43)"}, "edge_eV": {"r²SCAN, whole hole": 532.31, "r²SCAN, half a hole": 532.4, "LAK, whole hole": 532.21}, "mean_energy_eV": {"r²SCAN, whole hole": 538.71, "r²SCAN, half a hole": 539.09, "LAK, whole hole": 538.66}}, "change_from_the_perfect_film_eV": {"edge": {"r²SCAN, whole hole": 0.67, "r²SCAN, half a hole": 0.71, "LAK, whole hole": 0.59}, "mean energy": {"r²SCAN, whole hole": 0.18, "r²SCAN, half a hole": 0.29, "LAK, whole hole": 0.14}}, "run_times": ["r²SCAN ground state, with core levels and field gradients, in VASP, 2 runs (173 to 174 atoms): 748 to 752 s each on 16 vCPUs (AMD EPYC).", "r²SCAN single point with a core hole, and its absorption at that density, in VASP, 2 runs (173 to 174 atoms): 2,241 to 16,126 s each on 16 vCPUs (AMD EPYC).", "r²SCAN single point with half a core hole, and its absorption at that density, in VASP, 2 runs (173 to 174 atoms): 2,210 to 3,394 s each on 16 vCPUs (AMD EPYC).", "LAK single point with a core hole, and its absorption at that density, in VASP, 2 runs (173 to 174 atoms): 2,011 to 2,435 s each on 16 vCPUs (AMD EPYC, Intel Xeon).", "LAK ground state, with core levels and field gradients, in VASP, 2 runs (173 to 174 atoms): 850 to 1,134 s each on 16 vCPUs (AMD EPYC, Intel Xeon)."]}